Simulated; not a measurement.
{"formula": "Sc8FeCu2", "space_group": "C2/m", "property": "magnetic ground state among collinear orders", "method": {"name": "r²SCAN", "program": "dft", "known_error": "On metals of V to Ni other than oxides and halides in our tests, it told rightly whether a magnet has a net moment or is an antiferromagnet in 82 of 96, made strong magnets' net moments 14% too large on average, and gave moments to 13 of 22 that have no magnetic order. Its competing phases and elements may have used any of our builds. Put on one zero, their energies agreed within 0.13 meV per atom in nine of ten, but about one magnetic run in fifty ended in another state."}, "notes": ["The moments are spins alone, and a site's is that within a sphere whose radius is about 0.4 of its atom's shortest bond.", "A label such as Sc1 counts that element's sites, in the structure's order.", "r²SCAN puts the magnetic metals Cr, Fe and Co too low in energy beside many of their compounds, so one that has been made can seem unstable, most of all where that element is among its competing phases.", "Plain r²SCAN's moments in the antiferromagnetic metals that we tested were about right where the measured ones are large, but 1 to 2 μB too high where those are about 2 μB or less. Plain r²SCAN also gives moments, small or large, to many metals that have no magnetic order."], "caution": "Some of these results are doubtful; see the notes after them.", "structure": {"cell": {"a": 15.728, "b": 4.756, "c": 6.217, "beta": 109.22}, "sites": [["Sc", "4i", 0.0944, 0, 0.4363], ["Sc", "4i", 0.1658, 0, 0.969], ["Sc", "4i", 0.3056, 0, 0.6973], ["Sc", "4i", 0.4699, 0, 0.2032], ["Fe", "2a", 0, 0, 0], ["Cu", "4i", 0.318, 0, 0.2963]], "relaxed_in": "r²SCAN", "starting_structure": "a calculated one from the Open Quantum Materials Database"}, "values": {"magnetic_order": "antiferromagnetic", "kind_of_order_is_decided_in_this_method": true, "net_moment_μB_per_formula_unit": 0.0, "site_moments_μB": {"Sc1": [0.11, -0.11], "Sc2": [0.06, -0.06], "Fe": [1.13, -1.13]}, "list_of_orders": [{"order": "the ground state's order (spins opposed in all of the Fe–Fe pairs at 4.76 Å, none at 6.22 Å and half at 8.22 Å)", "energy_meV_per_magnetic_atom": -5.8}, {"order": "spins opposed in none of the Fe–Fe pairs at 4.76 Å, none at 6.22 Å and all at 8.22 Å", "energy_meV_per_magnetic_atom": -2.1}, {"order": "parallel spins on Fe", "energy_meV_per_magnetic_atom": 0}, {"order": "spins opposed in all of the Fe–Fe pairs at 4.76 Å, all at 6.22 Å and half at 8.22 Å", "energy_meV_per_magnetic_atom": 0.7}]}, "ground_state": {"method": "r²SCAN", "program": "dft", "energy_above_hull_meV_per_atom": 26}, "notes_on_the_results": {"notes": ["By their coarse meshes of k-points, the list's energies can be several meV off.", "Spins are opposed in all of the Fe–Fe pairs at 4.76 Å and in none at 6.22 Å. The spins form alternating (110) layers, 4.5 Å apart.", "This is the lowest state found from 11 collinear starts. The list's distances and energies, per Fe, are from rougher runs with fewer k-points, on the structure relaxed from parallel spins. With the full k-points, and relaxed only where that promised a gain, this state lies 5.3 meV per Fe below the state whose large Fe spins are parallel. Relaxing this order promised next to no gain, so its structure is the one to which the parallel start relaxed. The list leaves out further states, from +2.7 up."]}}